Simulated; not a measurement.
{"formula": "Rb5SbO5", "space_group": "C2/c", "property": "electric field gradients and quadrupole couplings", "method": {"name": "r²SCAN", "program": "our DFT code", "known_error": "In our tests on 74 crystals, 83 quadrupole couplings of various elements lay typically 10% from the measured ones, and within 25% four times in five, though small ones can be far off."}, "notes": ["The gradients are for atoms at rest. Vzz is the tensor's principal value of largest size. A coupling is the size of eQVzz/h, for the isotope's tabulated quadrupole moment Q (Stone, IAEA, INDC(NDS)-0833, 2021). A site's number counts its element's sites in the structure's order.", "Spin–orbit coupling is left out, which can move the gradients at and beside Sb. In our tests it moved some heavy elements' by next to nothing, and Bi's in Bi₂Se₃ by over half.", "The remaining notes are on the crystal's structure and ground state.", "The gap in r²SCAN is typically 20 to 30% too narrow, by our tests."], "caution": "The crystal's structure or ground state is in some doubt; see the notes after the results.", "structure": {"cell": {"a": 7.221, "b": 11.852, "c": 11.321, "beta": 106.36}, "sites": [["Rb", "4e", 0, 0.0596, 0.25], ["Rb", "8f", 0.1057, 0.1372, 0.5418], ["Rb", "8f", 0.1184, 0.3995, 0.0999], ["Sb", "4e", 0, 0.6494, 0.25], ["O", "4e", 0, 0.8146, 0.25], ["O", "8f", 0.1542, 0.3513, 0.627], ["O", "8f", 0.2022, 0.4373, 0.8671]], "relaxed_in": "r²SCAN", "starting_structure": "a guess, made by putting other elements into another crystal's structure, and relaxing or resizing it with learned potentials"}, "values": {"sites": {"Rb1": {"Vzz_1e21_V_per_m2": -15.6, "asymmetry": 0.29, "isotope": "87Rb", "quadrupole_coupling_size_MHz": 50.2, "highest_NQR_line_MHz": 25.4}, "Rb2": {"Vzz_1e21_V_per_m2": -7.91, "asymmetry": 0.58, "isotope": "87Rb", "quadrupole_coupling_size_MHz": 25.5, "highest_NQR_line_MHz": 13.5}, "Rb3": {"Vzz_1e21_V_per_m2": 7.66, "asymmetry": 0.64, "isotope": "87Rb", "quadrupole_coupling_size_MHz": 24.7, "highest_NQR_line_MHz": 13.2}, "Sb": {"Vzz_1e21_V_per_m2": -3.36, "asymmetry": 0.65, "Vzz_axis": "towards a neighbouring O", "isotope": "121Sb", "quadrupole_coupling_size_MHz": 44.1, "highest_NQR_line_MHz": 12.4}, "O1": {"Vzz_1e21_V_per_m2": 10.1, "asymmetry": 0.6, "isotope": "17O", "quadrupole_coupling_size_MHz": 6.28, "highest_NQR_line_MHz": 1.77}, "O2": {"Vzz_1e21_V_per_m2": 9.38, "asymmetry": 0.17, "isotope": "17O", "quadrupole_coupling_size_MHz": 5.81, "highest_NQR_line_MHz": 1.73}, "O3": {"Vzz_1e21_V_per_m2": 9.53, "asymmetry": 0.7, "isotope": "17O", "quadrupole_coupling_size_MHz": 5.9, "highest_NQR_line_MHz": 1.64}}}, "ground_state": {"method": "r²SCAN", "program": "our DFT code", "energy_above_hull_meV_per_atom": 0, "magnetic_order": "none"}, "notes_on_the_results": {"notes": ["By Löwdin's projections, Sb's p orbital along the axis of Vzz holds 0.63 electrons, and the two across it 0.64 each on average. These counts move charge from anions to cations, so they compare only between sites with like neighbours, and to about 0.03 electron. In our tests an imbalance of under 0.2 electron followed the gradient poorly.", "The remaining notes are on the crystal's structure and ground state.", "Only estimates put some other structures of this formula higher, so one may still be lower. They rest partly on a stored DFT result in ABINIT's r²SCAN, shifted by a fit to the scale of our DFT code's r²SCAN, and partly on a structure that a learned potential relaxed, and DFT didn't."]}, "run_times": {"this_property": ["Our DFT code, r²SCAN single point with electric field gradients (22 atoms, 96 k-points): 6 s on 16 vCPUs (AMD EPYC).", "Our DFT code, r²SCAN single point (22 atoms, 96 k-points): 9 s on 16 vCPUs (AMD EPYC).", "Together these used 4.0 vCPU-minutes."]}}